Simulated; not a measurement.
{"film": "Rh", "face": "Rh(211)", "precursor": "[RhCl(CO)2]2", "co_reactants": ["O3", "H2"], "about": "A calculated cycle of thermal atomic layer deposition (ALD), in growth on one face of the film itself, so it says nothing of nucleation on another material. Its values are calculated, and use a measurement only where they say so. The precursor and the process may never have been tried, and volatility wasn't calculated. * marks an adsorbed species, (g) a gas and (s) a solid. Formulas show which atoms are joined, and no multiple bonds.", "caveat": "In rev-vdW-DF2's tests of this slab with Cl, CO and an adatom, a finer k-mesh than the energies' moved an energy of adsorption by up to 0.02 eV (1.3%), a wider cell (where the site was the same) by 0.006 eV (0.4%), and more held layers by 0.03 eV (1.7%), where the percentages are of those energies' mean size. The clean slab has no moment in rev-vdW-DF2, but r²SCAN+rVV10 has a magnetic state that is 2 meV an atom lower, which isn't used.", "series": ["Thermal ALD on Rh(211) with O3 and then H2, in which the metal's precursor changes", "Thermal ALD on Rh(211) from [RhCl(CO)2]2, in which the co-reactant changes", "Thermal ALD from [RhCl(CO)2]2 and O3 and then H2, in which the film or its face changes"], "conditions": "[RhCl(CO)2]2 at 10 Pa for 2 s, then O3 at 100 Pa for 10 s, then H2 at 100 Pa for 10 s, each followed by 5 s in vacuum. Single RhCl(CO)2 units are in equilibrium with larger molecules, which are taken to land as such units with no barrier.", "method": {"slab": "The slab was cut from the crystal at rev-vdW-DF2's lattice (a = 3.811 Å), and is 8.4 Å thick, with its lowest 50% of atoms held. It has (111) terraces three atoms wide, between (100) steps.", "dft": "Plane-wave PAW DFT in our DFT code. Each adsorbed fragment and each step was calculated alone on a slab about 11 to 14 Å wide. Learned potentials proposed poses and paths, and rev-vdW-DF2 gave the structures and the adsorbates' harmonic vibrations. r²SCAN+rVV10, optB88-vdW and RPBE are single points on those. optB88-vdW is close kin to rev-vdW-DF2, so their agreement shows little. RPBE has no dispersion, and can leave a molecule unbound on those structures, which acts as a false barrier to its landing, so its kinetics means little for bulky precursors.", "network": "The steps were listed by rule: the loss of each ligand, the scissions of small fragments, chosen transfers of H and of ligands, and the ways to volatile products. A step outside that list may be faster. A metal complex or silane that any of our cycles doses is taken only in the pose in which it lands, even where a step makes it on the face. Some have a form that is lower by 0.2 to about 2 eV, so such a step can be far too slow. No step here joins C* to C2*, which can matter. ", "rates": "Harmonic transition-state theory, on the adsorbates' own modes less a saddle's lowest, with those under 50 cm⁻¹ raised to that, and ideal gases with their full entropy. There's no tunnelling, and equivalent paths count once. Diffusion and a molecule's landing in its adsorbed state are assumed to have no barrier. An atom joins or leaves a solid, with no barrier, as a bare adatom. On a flat face a lone one usually lies well above the solid, so the last ligand may leave more easily at a real step or island. A metal atom can also do so with one of the face's O, as at a kink, and in a further run with one halogen. Either can give etching, which may or may not be real. Where DFT's layers of a compound film's own elements, or of Al or Zn, gather into islands, atoms also pass straight between those and the solids, which can speed etching as well as growth, though a step's values are a lone adatom's. Other atoms first have to leave theirs.", "simulation": "Our own mean-field rate equations, with 15 sites a nm² and nothing fitted to measurements, ran from the clean face for up to 100 cycles. Residues can go on building up for thousands, so even a growth that isn't marked as still changing may later fall, or stop. By-products never return, one with a metal, Si or B but no C or H leaves no faster than its vapour pressure in that functional allows (where it isn't also a reactant, and the calculated solids and 100 Pa of O2 can make it up; RPBE's is often many powers of ten above the others', and can give false etching), and the face keeps its structure. In a cycle, residues stay on top and block the face, and a solid that their chemical potentials favour is only noted. The precursor was also run by itself, on the steps that all its cycles on this face share, and once more with its metal's carbides, nitrides, oxides and phosphides free to grow and one atomic layer of the film within reach. Any carbon of its own can also become graphite, with no barrier, in a third such run, and in no other. In those three its own O, and its N except on a nitride, are crowded as its other fragments are. No other solid has a surface of its own, so the model can miss the growth of an oxide that ends a real window. The cycles ended sooner only where they repeated exactly, or were very slow to integrate. Any others are marked as still changing if their deposit varied by over 5% plus 0.005 atoms a nm² in the last 30, unless they swing. A swing's mean can depend on the time steps. Bare foreign adatoms that are under 1e-20 a site name no solid, unless the face also holds islands of them, or bare carbon chains. A gas whose solids weren't calculated is assumed to have another halide's vapour pressure: RhCl3 takes RhI3's. In rev-vdW-DF2 at 300 °C, 37 pairs of one metal's like chlorides, bromides and iodides, of which at least one was under 100 Pa, differed by a mean 0.8 powers of ten (6% of the free energy of vaporisation), and Mo's and Rh's fluorides by up to 4.", "crowding": "A fragment's binding weakens as in DFT's layers of it, or of one with the same two or more atoms other than H, and steeply beyond the densest, which a small cell can make too sharp for a large ligand. Any other, and NH3, is raised by the layer's spreading pressure times its van der Waals footprint, and if it's volatile by at most its binding. Any attraction in DFT's layers is left out, unless single atoms gather into islands. A gas with a calculated vapour pressure counts as volatile above 1e-4 Pa, a sharp switch that can itself start or stop the growth. Only this cycle's own layers lend their curves, so another cycle on this face may crowd the same fragment differently. A molecule that may lie on top of the layer takes almost no room, so one that evaporates slowly can pile up past a layer. A metal complex's saddle is raised as its reactants are, and any other by the mean of its two sides. There are no hydrogen bonds between unlike species, so NH3 and H2O are hindered too much. In 5678 of our rev-vdW-DF2 calculations of a fragment or a saddle in a layer of another, made after this rule was chosen, the mean rise was 0.52 eV, and 0.80 eV by this rule, whose mean error was 0.50 eV (77% of the rises' mean size). 40% of those layers were of O, CO, Cl or F, and 75% on pure metals. A full layer can jam, since a step's products need their whole size in it, which can give a false lack of growth. Growth can be very sensitive to those sizes: making one residue 7% smaller cut one cycle's a hundredfold, and giving fragments that differ only in H their own sizes, in place of one, moved some onsets by over 200 K, in several functionals alike. The model also assumes that H crowds only H, that bare metal atoms crowd only each other, that a co-reactant's own O, N, halogen, Si, B, Al or Zn species crowd only each other (but for O beside a halide or oxide precursor), and that all the rest crowd each other. In DFT's layers those groups do crowd each other. The assumption stands in for a real layer's defects and for reactions on top of it, so the groups' amounts can add up to more than a real face holds. One further run has a single group."}, "checks_against_measurements": ["This model missed our pass mark against published processes (70% of each outcome right, and temperatures within 50 K, better than guessing their median and 75% in order). So did an earlier version, whose cases guided its changes. It ran at its own doses, on flat faces, and is fitted to no case, but wasn't built blind to any. Growth counted, self-limited or not, at any temperature that the paper tried, unless one foreign solid stayed favoured. The figures are rev-vdW-DF2's. Its new cases are too few for a pass. Of 6 processes that grew the metal, it grew it in 3, but all of those are just old cases with one more dose. In 6 that grew an oxide or a nitride, it grew no metal, but nothing else either. For 7 precursors, its temperatures of decomposition were a mean 219 K from the published ones (42% of the absolute temperature; +162 K with its sign), or 120 K (23%; +40 K) if their carbon can become graphite, against 85 K for guessing their median. Many of the published ones are only upper bounds, and one is disputed. On the old cases, which are no test of the changes, it grew the metal in 19 of the 24 that did (RPBE in 4, and rev-vdW-DF2 in 2 if every adsorbate crowds every other), and wrongly in 3 of the 11 that didn't. It was off by 78 K (16%; +58 K) in 18 lowest reported temperatures of growth, against 47 K for guessing, and by 267 K (50%; +255 K) in 8 of decomposition, or 126 K (24%; +37 K) with graphite, against 86 K. Temperatures outside 50 to 650 °C count as those ends, and without graphite 9 of the 15 precursors didn't decompose below 650 °C. Most of the processes that grew the metal burn the ligands of Ru, Rh or Ir, and none confirms the model's growth from a chloride, or of a silicide or an aluminide.", "Against the tabulated enthalpies of 26 whole reactions of 12 precursors (halides, carbonyls and RuO₄), for each molecule of precursor, the mean absolute error was 1.57 eV (47% of the mean size) in rev-vdW-DF2, 1.59 (47%) in r²SCAN+rVV10, 1.94 (57%) in optB88-vdW and 1.76 (52%) in RPBE. Every one was too far uphill in every method, so the methods' spread doesn't show this error. VASP repeated three of them in all but RPBE, and was a further 0.05 to 0.36 eV uphill (2% to 13% of the error). In rev-vdW-DF2, 93 differences between them of over 0.3 eV (5.1 on average) were 15% off, and 95% had the right sign. So rev-vdW-DF2 missed our pass mark (0.5 eV and 15%). For 3 that burn two precursors' ligands, the mean absolute error was 5.53 eV (8.9% of the mean size) in rev-vdW-DF2, 4.46 (7.1%) in r²SCAN+rVV10, 5.67 (9.1%) in optB88-vdW and 4.88 (7.8%) in RPBE. So rev-vdW-DF2 missed our pass mark (the same).", "Against 15 barriers of small molecules on Ru, Rh, Ir and NiAl, derived from measurements (three are those of functionals that match molecular beams, one of them RPBE), the mean absolute error was 0.41 eV (46% of the mean size) in rev-vdW-DF2, 0.50 (55%) in r²SCAN+rVV10, 0.35 (39%) in optB88-vdW and 0.16 (18%) in RPBE. On average rev-vdW-DF2 put the 7 from the gas 0.56 eV (77%) too low, the 5 splittings on the surface 0.29 eV (31%) too low and the 3 recombinations 0.28 eV (22%) too high. In rev-vdW-DF2, 29 differences between them of over 0.2 eV (0.87 on average) were 58% off, and 86% had the right sign. So rev-vdW-DF2 missed our pass mark (0.2 eV and 25%, with differences under 50% off and 85% right in sign). RPBE met it. Trends between faces are barely tested. No measured case had a halogen, a precursor or a large ligand, or was on Mo or a silicide.", "Against 9 binding energies of H, O and small molecules on Ru, Rh and Ir, derived from measurements, the mean absolute error was 0.33 eV (29% of the mean size) in rev-vdW-DF2, 0.49 (43%) in r²SCAN+rVV10, 0.33 (29%) in optB88-vdW and 0.29 (25%) in RPBE. In rev-vdW-DF2, all of them were too strong. RPBE's error is mostly that of NH₃ and two alkanes, which it binds too weakly or not at all. In rev-vdW-DF2, 7 differences between them of over 0.2 eV (0.61 on average) were 25% off, and 100% had the right sign. So rev-vdW-DF2 missed our pass mark (0.2 eV and 25%, with differences under 50% off and 85% right in sign). Trends between faces are barely tested. No measured case had a halogen, a precursor or a large ligand, or was on Mo or a compound."], "this_network": {"fragments": 51, "steps": {"with a saddle": 89, "with no saddle on their lowest proposed path": 4, "with an estimated top": 1, "dropped, since a fragment of theirs falls apart by itself": 3}, "layers": 11}, "how_steps_are_given": "Each functional's list is the reaction energy and the barrier (electronic, in eV), and log10 of the rate constant per second at 200, 300 and 400 °C. All are for the bare face, and count from reactants that lie apart, so crowding changes them. A rate is the constant times each reactant's coverage, and a landing's is for one site at its dose's pressure. The bonds and the prefactor are rev-vdW-DF2's, and the prefactor goes with the electronic barrier at 300 °C. The lists of fastest steps rank only scissions, chosen transfers and desorption, and not additions or most other reverse steps, which may be faster.", "cycle": {"simulation": "rev-vdW-DF2's at 125 °C", "outcome": "self-limited growth", "its last cycle's balance for each Rh atom, to two figures, without traces but with side reactions, which an endless supply of gas can make huge": "0.5 [RhCl(CO)2]2(g) + 3300 O3(g) + 1.3 H2(g) → Rh(s) + 2 CO(g) + 5000 O2(g) + 0.3 HCl(g) + 1.1 H2O(g) + 0.69 Cl(g)", "doubt": "For its gases to leave at 125 °C, the model's crowding has to weaken their binding: Cl's by at least 2.6 eV. On a real face they may stay, or react in another way.", "route": "One closed route along that cycle's net flows, for one unit of Rh. Others run beside it, so its net reaction needn't be the balance. By rev-vdW-DF2's free energies, about 1e-6 Pa of each by-product would stop it, and the model lets none build up. On balance this route takes up no O3 and H2.", "net": {"reaction": "1/2 [RhCl(CO)2]2(g) → Rh(s) + 2 CO(g) + Cl(g)", "electronic energy, and free energy at 200, 300 and 400 °C with each gas at 1 bar, in eV": {"rev-vdW-DF2": [3.94, 2.26, 1.94, 1.62], "r²SCAN+rVV10": [4.08, 2.41, 2.08, 1.76], "optB88-vdW": [3.89, 2.22, 1.89, 1.57], "RPBE": [3.9, 2.23, 1.91, 1.59]}, "agreement": "The functionals agree on the sign at 300 °C, where they differ by up to 0.19 eV, or 10% of its mean size.", "by_other_methods": {"about": "Enthalpy at 298 K, partly from measurement. The gases and the solid's free atoms are in each method, in Gaussians, with rev-vdW-DF2's vibrations. The atoms condense by their elements' measured enthalpies of sublimation (CRC Handbook, 2000), and a compound forms from its elements in rev-vdW-DF2. It has no spin–orbit coupling, whose lowering of a heavy atom would put deposition further downhill. No rate or simulation uses it. Against the tabulated enthalpies of 12 reductions of gaseous halides and oxides by H₂, the mean absolute error was 0.46 eV (20% of the mean size) in ωB97M-V, 0.55 (23%) in ωB97M(2) and 0.35 (15%) in CCSD(T). So ωB97M-V missed our pass mark (0.5 eV and 15%). On the 26 reactions by which the slabs' methods were checked, the mean absolute error was 0.72 eV (21% of the mean size) in ωB97M-V, 0.85 (25%) in ωB97M(2) and 0.32 (9.4%) in CCSD(T). On the 3 that burn ligands, the mean absolute error was 1.68 eV (2.7% of the mean size) in ωB97M-V, 1.68 (2.7%) in ωB97M(2) and 0.32 (2.1%) in CCSD(T) (on the 1 that gave a value). No scored case had Rh or Ir.", "enthalpy_at_25_°C_eV": {"ωB97M-V": 2.84, "ωB97M(2)": 3.4}}}, "doses": [{"dose": "[RhCl(CO)2]2", "sum": "1/2 [RhCl(CO)2]2(g) + 2 Cl* → RhCl3* + 2 CO(g)", "steps": [{"step": "[RhCl(CO)2]2(g) → 2 RhCl(CO)2*", "times": "1/2", "rev-vdW-DF2": [-6.38, 0.0, 3.6, 3.6, 3.5], "r²SCAN+rVV10": [-7.22, 0.0, 3.6, 3.6, 3.5], "optB88-vdW": [-6.15, 0.0, 3.6, 3.6, 3.5], "RPBE": [-3.46, 0.0, 3.6, 3.5, 2.6]}, {"step": "RhCl(CO)2* → RhCl(CO)* + CO*", "rev-vdW-DF2": [-0.51, 0.04, 12.2, 12.3, 12.3], "r²SCAN+rVV10": [-0.55, 0.05, 12.1, 12.2, 12.3], "optB88-vdW": [-0.5, 0.01, 12.5, 12.5, 12.6], "RPBE": [-0.61, 0.01, 12.5, 12.5, 12.5], "bonds_at_the_saddle": "Rh–C 2.33 Å", "log10_prefactor": 12.7}, {"step": "RhCl(CO)* → RhCl* + CO*", "rev-vdW-DF2": [-0.15, 0.28, 10.1, 10.6, 11.0], "r²SCAN+rVV10": [-0.14, 0.3, 9.9, 10.4, 10.8], "optB88-vdW": [-0.16, 0.22, 10.7, 11.1, 11.4], "RPBE": [-0.23, 0.23, 10.6, 11.1, 11.4], "bonds_at_the_saddle": "Rh–C 2.57 Å", "log10_prefactor": 13.1}, {"step": "RhCl* + Cl* → RhCl2*", "rev-vdW-DF2": [0.36, 0.5, 7.3, 8.2, 8.8], "r²SCAN+rVV10": [0.36, 0.49, 7.4, 8.3, 8.9], "optB88-vdW": [0.35, 0.5, 7.3, 8.2, 8.8], "RPBE": [0.51, 0.62, 5.9, 7.1, 7.9], "bonds_at_the_saddle": "Rh–Cl 3.14 Å", "log10_prefactor": 12.5}, {"step": "RhCl2* + Cl* → RhCl3*, with no saddle by assumption", "note": "Many starts of RhCl3* fell apart as they relaxed on the learned potential PET-MAD, so the simulation lets it split and rejoin with no saddle, beside any path that has one. DFT didn't test that.", "reaction_energy_eV": {"rev-vdW-DF2": 0.46, "r²SCAN+rVV10": 0.48, "optB88-vdW": 0.44, "RPBE": 0.63}}, {"step": "CO* → CO(g)", "times": "2", "rev-vdW-DF2": [2.17, 2.17, -6.7, -2.8, -0.1], "r²SCAN+rVV10": [2.37, 2.37, -8.8, -4.5, -1.6], "optB88-vdW": [2.11, 2.11, -6.1, -2.3, 0.3], "RPBE": [1.76, 1.76, -2.3, 0.9, 3.0], "log10_prefactor": 16.3}]}, {"dose": "O3", "sum": "RhCl3* → RhCl2* + Cl(g)", "steps": [{"step": "RhCl3* → RhCl2* + Cl*, with no saddle by assumption", "note": "Many starts of RhCl3* fell apart as they relaxed on the learned potential PET-MAD, so the simulation lets it split and rejoin with no saddle, beside any path that has one. DFT didn't test that.", "reaction_energy_eV": {"rev-vdW-DF2": -0.46, "r²SCAN+rVV10": -0.48, "optB88-vdW": -0.44, "RPBE": -0.63}}, {"step": "Cl* → Cl(g)", "rev-vdW-DF2": [3.88, 3.88, -26.7, -19.5, -14.5], "r²SCAN+rVV10": [4.05, 4.05, -28.4, -21.0, -15.8], "optB88-vdW": [3.84, 3.84, -26.2, -19.1, -14.2], "RPBE": [3.4, 3.4, -21.6, -15.3, -11.0], "log10_prefactor": 14.6}]}, {"dose": "H2", "sum": "RhCl2* → Rh(s) + 2 Cl*", "steps": [{"step": "RhCl2* → RhCl* + Cl*", "rev-vdW-DF2": [-0.36, 0.14, 11.0, 11.3, 11.5], "r²SCAN+rVV10": [-0.36, 0.13, 11.1, 11.4, 11.5], "optB88-vdW": [-0.35, 0.15, 10.9, 11.2, 11.4], "RPBE": [-0.51, 0.11, 11.3, 11.5, 11.6], "bonds_at_the_saddle": "Rh–Cl 3.14 Å", "log10_prefactor": 12.5}, {"step": "RhCl* → Rh* + Cl*", "rev-vdW-DF2": [-0.03, 0.23, 10.4, 10.8, 11.1], "r²SCAN+rVV10": [0.0, 0.24, 10.3, 10.7, 11.0], "optB88-vdW": [-0.06, 0.19, 10.8, 11.1, 11.4], "RPBE": [-0.1, 0.2, 10.7, 11.1, 11.3], "bonds_at_the_saddle": "Rh–Cl 2.63 Å", "log10_prefactor": 12.8}, {"step": "Rh* → Rh(s)", "reaction_energy_eV": {"rev-vdW-DF2": -0.4, "r²SCAN+rVV10": -0.39, "optB88-vdW": -0.38, "RPBE": -0.34}}]}]}, "competing_reactions": {"fastest_steps_of_each_reactant_and_ligand": {"RhCl(CO)2*": [{"step": "RhCl(CO)2* → Rh(CO)2* + Cl*", "note": "Its lowest proposed path had no saddle. Any further barrier is the height of a pose on that path over the lowest one.", "rev-vdW-DF2": [-0.54, 0.0, 13.0, 13.1, 13.1], "r²SCAN+rVV10": [-0.56, 0.0, 13.0, 13.1, 13.1], "optB88-vdW": [-0.53, 0.0, 13.0, 13.1, 13.1], "RPBE": [-0.71, 0.0, 13.0, 13.1, 13.1], "log10_prefactor": 13.1}, {"step": "RhCl(CO)2* → RhCl(CO)* + CO*", "values": "as above"}, {"step": "RhCl(CO)2* + O* → RhCl(CO)* + CO2*", "note": "Its top is the highest of several saddles.", "rev-vdW-DF2": [0.11, 1.18, 0.2, 2.4, 4.0], "r²SCAN+rVV10": [-0.09, 1.24, -0.4, 1.9, 3.6], "optB88-vdW": [0.21, 1.16, 0.5, 2.7, 4.2], "RPBE": [0.44, 1.25, -0.5, 1.8, 3.5], "bonds_at_the_saddle": "Rh–C 1.98 Å, C–O 1.74 Å", "log10_prefactor": 12.8}, {"step": "RhCl(CO)2* → RhCl(CO)2(g)", "rev-vdW-DF2": [4.38, 4.38, -28.6, -20.6, -15.0], "r²SCAN+rVV10": [4.92, 4.92, -34.4, -25.4, -19.1], "optB88-vdW": [4.29, 4.29, -27.6, -19.8, -14.3], "RPBE": [2.63, 2.63, -10.0, -5.2, -1.9], "log10_prefactor": 17.9}], "O3*": [{"step": "O3* → O2* + O*", "note": "Its lowest proposed path had no saddle. Any further barrier is the height of a pose on that path over the lowest one.", "rev-vdW-DF2": [-2.81, 0.03, 11.3, 11.3, 11.4], "r²SCAN+rVV10": [-2.96, 0.0, 13.0, 13.1, 12.9], "optB88-vdW": [-2.83, 0.03, 11.2, 11.3, 11.3], "RPBE": [-2.73, 0.51, 6.2, 7.2, 7.8], "log10_prefactor": 11.6}, {"step": "O3* → O3(g)", "rev-vdW-DF2": [3.05, 3.05, -16.2, -10.7, -6.8], "r²SCAN+rVV10": [3.37, 3.37, -19.6, -13.5, -9.2], "optB88-vdW": [3.12, 3.12, -17.0, -11.4, -7.4], "RPBE": [2.37, 2.37, -9.0, -4.7, -1.8], "log10_prefactor": 16.1}], "H2*": [{"step": "H2* → 2 H*", "rev-vdW-DF2": [-0.54, 0.01, 13.0, 13.1, 13.1], "r²SCAN+rVV10": [-0.6, 0.0, 13.0, 13.1, 13.1], "optB88-vdW": [-0.52, 0.03, 13.0, 13.1, 13.1], "RPBE": [-0.48, 0.02, 13.0, 13.1, 13.1], "bonds_at_the_saddle": "H–H 1.06 Å", "log10_prefactor": 13.2}, {"step": "H2* → H2(g)", "rev-vdW-DF2": [0.59, 0.59, 8.3, 9.3, 10.0], "r²SCAN+rVV10": [0.75, 0.75, 6.5, 7.8, 8.7], "optB88-vdW": [0.52, 0.52, 9.0, 9.8, 10.4], "RPBE": [0.38, 0.38, 10.5, 11.1, 11.5], "log10_prefactor": 14.4}], "CO*": [{"step": "CO* → C* + O*", "rev-vdW-DF2": [0.45, 1.7, -5.8, -2.8, -0.6], "r²SCAN+rVV10": [0.34, 1.67, -5.5, -2.5, -0.4], "optB88-vdW": [0.59, 1.78, -6.7, -3.5, -1.2], "RPBE": [0.75, 2.07, -9.8, -6.0, -3.4], "bonds_at_the_saddle": "C–O 2.04 Å", "log10_prefactor": 12.2}, {"step": "CO* → CO(g)", "values": "as above"}]}, "the_precursor_alone": {"about": "One dose and purge of the precursor on the clean face at 400 °C, in rev-vdW-DF2's simulation.", "gases_given_off_less_taken_up_per_nm2": {"CO(g)": 6400, "RhCl(CO)2(g)": -2700, "Cl2(g)": 1600, "[RhCl(CO)2]2(g)": -230, "Cl(g)": 0.023}, "left_on_each_nm2": {"Cl*": 2.2, "RhCl3*": 2.0}, "doubt": "For its gases to leave at 400 °C, the model's crowding has to weaken their binding: Cl2's by at least 2.7 eV. On a real face they may stay, or react in another way.", "one_of_its_routes": "RhCl(CO)2(g) → Rh(s) + 1/2 Cl2(g) + 2 CO(g)", "steps": [{"step": "RhCl(CO)2(g) → RhCl(CO)2*", "rev-vdW-DF2": [-4.38, 0.0, -1.6, 0.5, 2.0], "r²SCAN+rVV10": [-4.92, 0.0, -2.8, -0.5, 1.1], "optB88-vdW": [-4.29, 0.0, -1.8, 0.4, 1.8], "RPBE": [-2.63, 0.0, 1.5, 3.0, 3.6]}, {"step": "RhCl(CO)2* → RhCl(CO)* + CO*", "values": "as above"}, {"step": "RhCl(CO)* → RhCl* + CO*", "values": "as above"}, {"step": "RhCl* → Rh* + Cl*", "values": "as above"}, {"step": "CO* → CO(g)", "times": "2", "values": "as above"}, {"step": "2 Cl* → Cl2(g)", "times": "1/2", "note": "No minimum was found for Cl2*, whose pieces stand for it.", "rev-vdW-DF2": [4.93, 4.93, -36.4, -27.4, -21.1], "r²SCAN+rVV10": [5.48, 5.48, -42.3, -32.2, -25.2], "optB88-vdW": [4.94, 4.94, -36.5, -27.5, -21.2], "RPBE": [4.22, 4.22, -28.8, -21.1, -15.8], "log10_prefactor": 15.9}, {"step": "Rh* → Rh(s)", "values": "as above"}]}, "by_thermodynamics": {"about": "Each reactant's most favourable overall reaction by itself or with the film, whatever its rate, among the calculated solids and this network's gases, by rev-vdW-DF2's free energy at 300 °C.", "[RhCl(CO)2]2": {"reaction": "[RhCl(CO)2]2(g) → 2 Rh(s) + 2 C(s) + 2 CO2(g) + Cl2(g)", "electronic energy, and free energy at 200, 300 and 400 °C with each gas at 1 bar, in eV": {"rev-vdW-DF2": [-0.03, -0.9, -1.07, -1.24], "r²SCAN+rVV10": [0.23, -0.64, -0.81, -0.98], "optB88-vdW": [0.19, -0.68, -0.85, -1.02], "RPBE": [0.94, 0.07, -0.1, -0.27]}, "agreement": "The functionals agree on the sign at 300 °C, where they differ by up to 0.97 eV, or 137% of its mean size."}, "O3": {"reaction": "3/2 Rh(s) + O3(g) → 3/2 RhO2(s)", "electronic energy, and free energy at 200, 300 and 400 °C with each gas at 1 bar, in eV": {"rev-vdW-DF2": [-5.55, -4.43, -4.21, -3.99], "r²SCAN+rVV10": [-6.35, -5.22, -5.01, -4.79], "optB88-vdW": [-5.94, -4.82, -4.6, -4.38], "RPBE": [-4.22, -3.1, -2.88, -2.67]}, "agreement": "The functionals agree on the sign at 300 °C, where they differ by up to 2.13 eV, or 51% of its mean size."}, "H2": "none"}, "decomposition_in_the_gas": {"method": "Single points in Gaussian bases in our DFT code, on PBE0-D3(BJ) structures, for the single steps that a search with the learned potential OrbMol-v2 found likeliest. Saddles have transition-state theory's rates, and bonds that break without one a ceiling, from rejoining at every collision. The rates are for 10 Pa of the vapour in 100 Pa of N2, and are forward ones alone, so less is lost where the products rejoin. Surfaces, chains and routes of several steps aren't counted, and can be far faster. Against 5 measured rates of silanes' and aluminium alkyls' eliminations at high pressure, the rates were off by a mean factor of 18.1 in ωB97M-V, 19.8 in PBE0-D3(BJ) and 86.0 in r²SCAN-D4. As free-energy barriers, in ωB97M-V, 8 differences between them of over 0.2 eV (0.68 on average) were 29% off, and 100% had the right sign. So ωB97M-V missed our pass mark (tenfold, with differences under 50% off and 85% right in sign). No transition metal's rate was checked, nor the slowing at low pressure. These rates aren't in the simulation.", "[RhCl(CO)2]2": {"fastest_at_400_°C": "Rh2Cl2(CO)4 → Rh2Cl2(CO)3 + CO", "log10 of a ceiling on the calculated channels' forward rate per second at 200, 300 and 400 °C": {"ωB97M-V": [-3.2, 0.6, 3.3], "PBE0-D3(BJ)": [-6.4, -2.0, 1.1], "r²SCAN-D4": [-8.6, -3.8, -0.5], "ωB97M(2)": [-6.1, -1.8, 1.2]}, "notes_on_the_results": {"doubts": ["The splitting of Rh2Cl2(CO)4 isn't counted as decomposition. In ωB97M-V, under 0.1% of the formula units in 10 Pa are single RhCl(CO)2 at 100 °C, and 0.156% at 400 °C. The total lacks their reactions with each other, and the oligomers' own channels, but for a neutral ligand's loss."]}}, "O3": {"fastest_at_400_°C": "O3 → O2 + O", "log10 of a ceiling on the calculated channels' forward rate per second at 200, 300 and 400 °C": {"ωB97M-V": [0.5, 1.8, 2.7], "PBE0-D3(BJ)": [0.5, 1.8, 2.7], "r²SCAN-D4": [-1.4, 0.2, 1.4], "ωB97M(2)": [0.3, 1.6, 2.5], "CCSD(T)": [-1.6, 0.1, 1.3]}}, "H2": {"fastest_at_400_°C": "H2 → 2 H", "log10 of a ceiling on the calculated channels' forward rate per second at 200, 300 and 400 °C": {"ωB97M-V": [-39.8, -31.6, -25.8], "PBE0-D3(BJ)": [-38.0, -30.1, -24.5], "r²SCAN-D4": [-39.4, -31.3, -25.6], "ωB97M(2)": [-39.8, -31.6, -25.8], "CCSD(T)": [-40.2, -31.9, -26.1]}}}}, "simulated_growth": {"about": "Simulated every 25 °C. Growth is the metal's atoms a nm² in the last cycle, and counts from 0.15. It's unlimited, as in chemical vapour deposition, if it's over 30 or if a dose of the precursor by itself still deposits over a quarter as much after 200 to 1,900 s of it, on the shared steps, which lack any traps or routes that this cycle's add. That deposit may then still be changing, by tenfold or more. What one reactant deposits otherwise is named at about that share, and etching is a net loss of the metal. Such rates assume an endless supply of gas. Self-limited growth needn't be saturated, since the cycle may clear the residues that stop a reactant by itself. A window is where growth is self-limited, the metal's share of the deposit is within 9 at.% of the film's, the precursor doesn't go on depositing with its residues, and no foreign solid is named. One is named only if it's favoured at the end of every dose (in unlimited growth, of the precursor's), among the elements and the incomplete set of compounds, nearly all binary, that were calculated. The face also has to hold over one atom a nm² of each of its foreign elements, even if only in whole ligands, so a solid may be favoured within a window too. Of several, the one that gains most for each of its atoms is named, though another may be more stable. All four functionals put every checked deposition from a halide, a carbonyl or RuO4 too far uphill, by about half of its enthalpy's mean size, so a lack of growth, or etching, may be false even where they agree.", "doubt": "In the model all sites are alike, and each fragment and top has the best place that was found, so on this face every site can act as the step's edge, and the terraces have no paths of their own. The precursor's carbon has no sink in the model's main runs, so any that stays shuts the face, and limits the growth by assumption. A lack of deposition by the precursor alone, or a window's upper end, is therefore no sign that it's stable. In the other limit, if its carbon can also become graphite with no barrier, which may be too easy, the precursor alone first goes on depositing at 175 °C in rev-vdW-DF2. Only bare C atoms and chains become graphite, so any other fragments can jam the face, and delay that by over 100 K. RhCl3 (which is assumed to be as volatile as RhI3) or RhO2 leaves as fast as its vapour pressure in the model allows at 475 to 575 °C in rev-vdW-DF2; 550 to 650 °C in r²SCAN+rVV10; 525 to 650 °C in optB88-vdW; 75 to 100 and 375 to 650 °C in RPBE. That rate is an upper bound, and the pressure can be several powers of ten off, so any etching, onset or end of growth there is unsure.", "rev-vdW-DF2": {"°C": [100, 150, 200, 250, 300, 350, 400], "Rh in a cycle": [5.1, 4.3, 6.0, 20, 110, 680, 3200], "Rh from the precursor alone, with no sink for its carbon": [0, 0.032, 0.72, 11, 100, 670, 3200], "Rh from the precursor alone, if its residues can form solids, and its carbon graphite, with no barrier": [0, 0.032, 0.72, 11, 100, 670, 3200], "C left in broken ligands by its first dose": [0, 0, 0, 0, 0, 0, 0]}, "r²SCAN+rVV10": {"outcomes": {"50 to 275 °C": "self-limited growth", "300 to 650 °C": "unlimited growth"}, "°C": [100, 150, 200, 250, 300, 350, 400], "Rh in a cycle": [6.5, 7.5, 4.5, 5.3, 16, 71, 370], "Rh from the precursor alone, with no sink for its carbon": [0, 0, 0.034, 0.53, 7.0, 62, 360], "Rh from the precursor alone, if its residues can form solids, and its carbon graphite, with no barrier": [0, 0, 0.034, 0.53, 7.0, 62, 360], "C left in broken ligands by its first dose": [0, 0, 0, 0, 0, 0, 0]}, "optB88-vdW": {"outcomes": {"50 to 225 °C": "self-limited growth", "250 to 650 °C": "unlimited growth"}, "°C": [100, 150, 200, 250, 300, 350, 400], "Rh in a cycle": [3.4, 4.0, 5.9, 16, 78, 450, 2100], "Rh from the precursor alone, with no sink for its carbon": [0, 0.018, 0.44, 7.4, 70, 440, 2100], "Rh from the precursor alone, if its residues can form solids, and its carbon graphite, with no barrier": [0, 0.018, 0.44, 7.4, 70, 440, 2100], "C left in broken ligands by its first dose": [0, 0, 0, 0, 0, 0, 0]}, "RPBE": {"outcomes": {"50 to 175 °C": "self-limited growth", "200 to 575 °C": "unlimited growth", "600 to 650 °C": "etching"}, "°C": [100, 150, 200, 250, 300, 350, 400], "Rh in a cycle": [6.2, 6.8, 13, 120, 1100, 6500, 24000], "Rh from the precursor alone, with no sink for its carbon": [0.0093, 0.34, 6.9, 110, 1100, 6500, 24000], "Rh from the precursor alone, if its residues can form solids, and its carbon graphite, with no barrier": [0.0093, 0.34, 6.9, 110, 1100, 6500, 24000], "C left in broken ligands by its first dose": [0, 0, 0, 0, 0, 0, 0]}, "rev-vdW-DF2, if every adsorbate crowds every other": {"50 to 125 °C": "no growth of Rh, with solid RhO2 favoured", "150 to 200 °C": "self-limited growth", "225 to 650 °C": "unlimited growth"}, "rev-vdW-DF2, if a metal atom can join or leave the film with one halogen, as at a kink": {"50 to 200 °C": "self-limited growth", "225 to 650 °C": "unlimited growth"}}, "one_simulated_cycle": {"about": "Cycle 3 of rev-vdW-DF2's simulation at 125 °C, on each nm². Only the largest amounts are given.", "doses": [{"dose": "[RhCl(CO)2]2", "gases_given_off_less_taken_up": {"CO(g)": 8.2, "[RhCl(CO)2]2(g)": -2.0, "HCl(g)": 0.32}, "left_after_its_purge": {"RhCl3*": 2.9}}, {"dose": "O3", "gases_given_off_less_taken_up": {"O2(g)": 20000, "O3(g)": -14000, "Cl(g)": 2.9, "Cl2(g)": 0.015}, "left_after_its_purge": {"O*": 4.6, "RhCl2*": 2.9}}, {"dose": "H2", "gases_given_off_less_taken_up": {"H2(g)": -5.2, "H2O(g)": 4.6, "HCl(g)": 0.9}, "left_after_its_purge": {"Cl*": 4.8, "H*": 0.32}}]}, "simulated_window_up_to_400_°C": {"rev-vdW-DF2": "50 to 200 °C", "r²SCAN+rVV10": "50 to 275 °C", "optB88-vdW": "50 to 225 °C", "RPBE": "50 to 175 °C", "agreement": "All have one, and share 50 to 175 °C.", "rev-vdW-DF2, if every adsorbate crowds every other": "150 to 200 °C", "rev-vdW-DF2, if a metal atom can join or leave the film with one halogen, as at a kink": "50 to 200 °C", "what the precursor's own deposition leaves of each window if its carbon can also become graphite with no barrier": {"rev-vdW-DF2": "50 to 200 °C", "r²SCAN+rVV10": "50 to 275 °C", "optB88-vdW": "50 to 225 °C", "RPBE": "50 to 175 °C"}, "solids_within_a_cycle": "At 125 °C rev-vdW-DF2 favours solid RhO2 after O3, by 1.27 eV an atom. The model keeps such atoms on top, for another dose to remove, so a real film may be less pure, or that solid."}}